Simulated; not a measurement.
{"formula": "Cu2MnSnSe4", "space_group": "I-42m", "property": "surface energy and band edges", "of": {"face": "(1 0 3)", "terminations": ["Cu, with Se at 0.30 Å and Sn at 0.79 Å beneath it as cut", "Se, with Mn at 0.51 Å beneath it as cut"]}, "method": {"name": "r²SCAN on a slab, with HSE06 for the band edges that are marked so", "program": "dft", "known_error": "Magnets with a gap are untested, and on ten faces of other crystals ionisation energies were on average 0.8 eV too low in r²SCAN and 0.4 eV off in HSE06, and up to 1.7 and 1.1 too low."}, "notes": ["The slab was started in the crystal's magnetic order, and no other was tried at the face.", "The band edges given are the crystal's own.", "The surface stress is rough: in our test on one face of a metal, it went from 0.8 to 1.9 N/m with the mesh and the thickness.", "The moments are sizes, for each element's outermost atoms, however deep those lie. Each is within a sphere whose radius is about 0.4 of its atom's shortest bond, so a change in that bond at the face changes the value by that alone.", "The cut breaks 6.7 Cu–Se (2.42 Å), 1.7 Mn–Se (2.54 Å) and 1.7 Sn–Se (2.58 Å) bonds per nm², for the two new faces together.", "The slab's two sides differ, so its energy and stress are their means, and any pair of numbers is in the order of the terminations.", "The slab's atoms weren't shaken in DFT, so any distortion that orders the orbitals at the face may have been missed. In our tests with a U on six faces whose ions have a choice of orbitals, shaking lowered two surface energies, by 12 and 23%.", "The slab is bare and stoichiometric. A learned potential (PET-OMat) chose its cut and starting positions, from which r²SCAN relaxed it, with its middle held. A reconstruction may have been missed.", "The values leave out spin–orbit coupling.", "The remaining notes are on the crystal's structure and ground state.", "r²SCAN can choose the wrong magnetic order, or give one to a crystal that really has none."], "caution": "Some of these results are doubtful; see the notes after them.", "values": {"mean_surface_energy_J_per_m2": 0.49, "ionisation_energy_eV": [5.24, 5.67], "electron_affinity_eV": [5.08, 5.51], "ionisation_energy_hse06_eV": [5.56, 6.01], "electron_affinity_hse06_eV": [4.7, 5.16], "work_function_eV": [5.26, 5.69], "mean_tensile_surface_stress_averaged_over_directions_N_per_m": 0.4, "outer_atoms_move_out_from_slab_middle_A": [{"Cu": -1.0}, {"Se": -0.15}], "moment_within_spheres_of_topmost_atoms_μB": [{"Mn": 4.18}, {"Mn": 4.08}], "their_moment_within_spheres_in_the_crystal_μB": [{"Mn": 4.26}, {"Mn": 4.26}]}, "structure": {"cell": {"a": 5.764, "c": 11.408}, "sites": [["Cu", "4d", 0, 0.5, 0.25], ["Mn", "2a", 0, 0, 0], ["Sn", "2b", 0, 0, 0.5], ["Se", "8i", 0.2468, 0.2468, 0.1362]], "relaxed_in": "r²SCAN", "starting_structure": "a calculated one from the Materials Project", "slab": {"atoms": 48, "thickness_A": 19.0, "surface_cell": {"a": 5.76, "b": 10.75, "gamma": 105.5}}}, "ground_state": {"method": "r²SCAN", "program": "dft", "energy_above_hull_meV_per_atom": 12, "magnetic_order": "antiferromagnetic"}, "notes_on_the_results": {"notes": ["Relaxing moves Cu atoms by up to 1.2 Å, so the values are of a face that has rearranged, and may no longer end as it was cut.", "The slab has no gap. That may be because its faces have states of their own or charge passes between them, but also because its d or f electrons have filled other orbitals than in the crystal, so all its values are doubtful.", "HSE06 was run on a mesh that is coarse for a slab with no gap, so its band edges are less sure.", "Another cut of this face gives 0.48 J/m², as the mean of its two sides.", "Another cut of this face gives 0.61 J/m².", "The remaining notes are on the crystal's structure and ground state.", "The ground state's band edges weren't searched for again with spin–orbit coupling, so its gap with that may be too wide.", "Calculated moments can open a gap as narrow as this crystal's in one that is really a metal, as r²SCAN's do in TaSe₂, though a real gap may also be wider."]}, "run_times": {"this_property": ["The learned potential PET-OMat, first guess at the structure, which DFT may not use (16 atoms): 9 s on 4 vCPUs (AMD EPYC).", "The learned potential PET-OMat, screening and relaxations of candidate slabs, 4 runs (at most 96 atoms): from 65 s (1 face) to 5.4 min (13 faces) on 16 vCPUs, summing to 9.2 min.", "r²SCAN relaxation in a fixed cell, 18 runs (spin-polarised, cell with vacuum): from 52 s (32 atoms, 8 k-points, 4 steps) to 16 min (96 atoms, 14 k-points, 8 steps) on 16 vCPUs (AMD EPYC), summing to 1.7 h.", "r²SCAN relaxation in a fixed cell (96 atoms, 16 k-points, spin-polarised, cell with vacuum, 6 steps): 8.6 min on 32 vCPUs (AMD EPYC).", "r²SCAN single point, 38 runs (spin-polarised): from 22 s (32 atoms, 6 k-points, cell with vacuum) to 28 min (80 atoms, 40 k-points, cell with vacuum) on 16 vCPUs (AMD EPYC), summing to 3.0 h.", "r²SCAN single point, 3 runs (96 atoms, spin-polarised, cell with vacuum): from 8.7 min to 17 min (both of those: 30 k-points) on 32 vCPUs, summing to 37 min.", "r²SCAN single point with band energies, 3 runs (spin-polarised): from 14 s (16 atoms, 64 k-points, bands at 1 k-point) to 3.5 min (48 atoms, 15 k-points, bands at 18 k-points, cell with vacuum) on 16 vCPUs (AMD EPYC), summing to 6.5 min.", "r²SCAN single point with band energies (16 atoms, 25 k-points, bands at 1 k-point, spin-polarised): 19 s on 4 vCPUs (AMD EPYC).", "HSE06 single point with band energies, 3 runs (16 atoms, 25 k-points, spin-polarised): from 58 s (bands at 1 k-point) to 87 s (bands at 5 k-points) on 16 vCPUs (AMD EPYC), summing to 3.4 min.", "PBEsol+U single point, 2 runs (16 atoms, 15 k-points, spin-polarised): 13 to 14 s each on 4 vCPUs (AMD EPYC).", "PBEsol+U search for the lowest filling of the orbitals (16 atoms, 15 k-points, spin-polarised, light settings): 15 s on 4 vCPUs (AMD EPYC).", "HSE06 single point, 6 runs (spin-polarised, cell with vacuum): from 4.3 min (32 atoms, 6 k-points) to 21 min (64 atoms, 4 k-points) on 16 vCPUs (AMD EPYC), summing to 73 min.", "HSE06 single point (48 atoms, 6 k-points, spin-polarised, cell with vacuum): 7.3 min on 32 vCPUs (AMD EPYC).", "Together these used 128 vCPU-hours.", "These runs were for 8 cuts of its faces together."]}}